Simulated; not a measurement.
{"formula": "CdZnSeS", "space_group": "P3m1", "property": "phonon spectrum", "method": {"name": "harmonic phonons by finite displacements in r²SCAN", "program": "The DFT code for the forces and phonopy 4.13 for the interpolation, with our own scripts for the force constants and sums", "known_error": "In our tests of r²SCAN on insulators without moments, the highest optical frequency at Γ, without any longitudinal shift, was typically 1.3% from the measured one (91 crystals) and the entropy at 298 K 1.2% (62), with nine in ten within about 6 and 4%, but one soft polar mode was 30% too low."}, "notes": ["The force constants are from frozen waves at 8 distinct wavevectors, on a superlattice that is at least 13 Å across.", "The LO–TO splitting is from Born charges and ε∞ found by perturbation theory with r²SCAN.", "The optical frequencies at Γ are without the shift of the longitudinal modes.", "The sums over the modes are given whether or not the crystal survives to each temperature, and leave out anharmonicity and thermal expansion.", "An instability between the calculated wavevectors could be missed, as could a weak one to a uniform strain.", "The Debye temperature is that of a Debye spectrum with the same mean frequency, and can lie far from the usual one, which rests on the sound waves.", "The dispersion's lines are in the reciprocal axes of the conventional cell, and run from Γ up to the wave that doubles the primitive cell. A point with * is interpolated, which is least sure for the lowest branches, and can make a real mode imaginary. At ζ = 0 the longitudinal modes have their shift for that direction.", "The remaining notes are on the crystal's structure and ground state.", "The gap in r²SCAN is typically 20 to 30% too narrow, by our tests."], "values": {"has_imaginary_modes": false, "highest_frequency_cm-1": 305, "optical_frequencies_at_gamma_cm-1": [47, 47, 162, 183, 183, 208, 218, 218, 278], "highest_longitudinal_frequency_at_gamma_cm-1": 305, "frequencies_at_zone_boundary_cm-1": {"M": [30, 65, 76, 77, 144, 162, 195, 205, 210, 231, 269, 281], "A": [32, 32, 45, 45, 101, 122, 182, 182, 217, 217, 239, 304], "L": [35, 49, 63, 80, 158, 162, 195, 210, 211, 231, 266, 277]}, "dispersion_cm-1": {"(ζ, 0, 0)": {"ζ = 0": [0, 0, 0, 47, 47, 162, 183, 192, 208, 218, 265, 278], "ζ = 1/8*": [20, 23, 45, 53, 69, 158, 185, 196, 207, 220, 268, 279], "ζ = 1/4": [30, 43, 67, 68, 106, 155, 189, 203, 206, 225, 271, 280], "ζ = 3/8*": [31, 59, 74, 75, 134, 158, 193, 205, 208, 229, 271, 281], "ζ = 1/2": [30, 65, 76, 77, 144, 162, 195, 205, 210, 231, 269, 281]}, "(ζ, ζ, 0)": {"ζ = 0": [0, 0, 0, 47, 47, 162, 183, 192, 208, 218, 265, 278], "ζ = 1/6*": [42, 48, 66, 80, 112, 154, 193, 202, 206, 231, 270, 280], "ζ = 1/4": [52, 63, 74, 92, 135, 154, 198, 206, 207, 244, 267, 280], "ζ = 1/3*": [56, 68, 77, 94, 145, 149, 199, 207, 210, 252, 265, 280], "ζ = 1/2": [30, 65, 76, 77, 144, 162, 195, 205, 210, 231, 269, 281]}, "(0, 0, ζ)": {"ζ = 0": [0, 0, 0, 47, 47, 162, 183, 183, 218, 218, 235, 305], "ζ = 1/8*": [11, 11, 30, 47, 47, 158, 183, 183, 218, 218, 236, 305], "ζ = 1/4*": [21, 21, 47, 47, 59, 149, 182, 182, 217, 217, 237, 305], "ζ = 3/8*": [29, 29, 46, 46, 85, 134, 182, 182, 217, 217, 239, 304], "ζ = 1/2": [32, 32, 45, 45, 101, 122, 182, 182, 217, 217, 239, 304]}}, "density_of_states": {"bin_width_cm-1": 20, "percent_of_modes": [0, 5, 12, 12, 5, 1, 3, 10, 1, 10, 16, 6, 3, 11, 5, 0]}, "mean_frequency_cm-1": 159, "mean_frequency_by_element_cm-1": {"Cd": 107, "Zn": 129, "Se": 160, "S": 238}, "debye_temperature_of_the_mean_frequency_K": 304, "widest_gap_cm-1": 19, "branch_groups": [{"branches": 6, "range_cm-1": [0, 163], "kinetic_energy_percent": {"Zn": 40, "Cd": 38, "Se": 16}}, {"branches": 6, "range_cm-1": [182, 305], "kinetic_energy_percent": {"S": 44, "Se": 34, "Cd": 12}}], "zero_point_energy_meV_per_atom": 29.5, "vibrational_free_energy_meV_per_atom": {"50 K": 28, "100 K": 23, "200 K": 1, "298 K": -33, "600 K": -177, "1000 K": -429}, "vibrational_entropy_J_per_K_mol_atoms": {"50 K": 5.9, "100 K": 14.4, "200 K": 27.9, "298 K": 37.0, "600 K": 53.9, "1000 K": 66.5}, "isochoric_heat_capacity_J_per_K_mol_atoms": {"50 K": 8.6, "100 K": 16.2, "200 K": 21.9, "298 K": 23.5, "600 K": 24.6, "1000 K": 24.8}, "isochoric_specific_heat_at_298_K_J_per_g_K": 0.325, "mean_on_site_force_constant_N_per_m": {"Cd": 109, "Zn": 78, "Se": 141, "S": 114}, "rms_displacement_along_one_axis_at_298_K_Å": {"Cd": 0.137, "Zn": 0.119, "Se": 0.12, "S": 0.102}, "rms_displacement_along_one_axis_at_0_K_Å": {"Cd": 0.047, "Zn": 0.05, "Se": 0.045, "S": 0.052}, "rms_displacement_by_axis_at_298_K_Å": {"Cd": {"c": 0.124, "perpendicular to c": 0.143}, "Zn": {"c": 0.116, "perpendicular to c": 0.121}, "Se": {"c": 0.103, "perpendicular to c": 0.128}, "S": {"c": 0.104, "perpendicular to c": 0.101}}}, "structure": {"cell": {"a": 4.041, "c": 6.775}, "sites": [["Cd", "1a", 0, 0, 0], ["Zn", "1b", "1/3", "2/3", 0.4721], ["Se", "1b", "1/3", "2/3", 0.833], ["S", "1a", 0, 0, 0.3733]], "relaxed_in": "r²SCAN", "starting_structure": "a calculated one from the Materials Project"}, "ground_state": {"method": "r²SCAN", "program": "dft", "energy_above_hull_meV_per_atom": 87, "magnetic_order": "none"}, "notes_on_the_results": {"notes": ["The zone's boundary is listed only where a wave doubles the cell. The softest mode there has 66% of its kinetic energy on Cd and 33% on Se, and moves the atoms mostly perpendicular to c. Cd moves furthest."]}, "run_times": {"this_property": ["r²SCAN single point, 29 runs: from 12 s (4 atoms, 288 k-points) to 38 s (8 atoms, 144 k-points) on 4 vCPUs (AMD EPYC), summing to 14 min.", "r²SCAN single point, 30 runs (16 atoms, 72 k-points): 9 to 21 s each on 16 vCPUs (AMD EPYC), summing to 8.7 min.", "r²SCAN DFPT permittivity and Born charges with their ground state (4 atoms, 288 k-points, 1,125-point k-mesh for the density and further k-points of its own for the field's response): 1.7 min on 4 vCPUs (AMD EPYC).", "phonopy, phonon spectrum and thermal properties from given force constants (4 atoms): 2 s on 4 vCPUs (Intel Xeon).", "phonopy, phonon density of states from given force constants (4 atoms): 1 s on 4 vCPUs (Intel Xeon).", "phonopy, phonon dispersion from given force constants (4 atoms): 1 s on 4 vCPUs (Intel Xeon).", "Together these used 3.4 vCPU-hours."]}}